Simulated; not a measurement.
{"formula": "Ba2Au4InSn3", "space_group": "P-4m2", "property": "optical response and colour of a metal", "method": {"name": "r²SCAN", "program": "dft", "known_error": "In our tests on 21 metals, its reflectance near 633 nm missed the measured one by 4 percentage points in the median, but by 19 to 28 in copper, TiN and AuAl₂, and in an earlier test by 38 in VN."}, "notes": ["The spectrum is that of independent particles, without local fields or spin–orbit coupling. The free electrons' damping isn't calculated, but taken as 0.1 eV. The transitions between bands are smeared by 0.1 eV, and their lifetimes, which would smooth peaks and dips, are left out.", "A reflectance is a flat surface's at normal incidence, and the colour is that of its mirror reflection in daylight. They and ε are means over polarisations. The film is free-standing and has that mean ε, and the sunlight is AM1.5G. The sphere is far smaller than the wavelength, and a value for a range is a mean over photon energy.", "r²SCAN puts the filled d bands of Au too high, so any transitions from them begin too low, in a true metal by some tenths of an eV.", "The lowest plasmon is taken as the first energy at which ε₁ rises through zero with an ε₂ under 2, or under 5 if that zero is sharp. The strongest peak of energy loss can lie far higher. Over 8 eV ε₁ often grazes zero, so the plasmon can be many eV wide, and another zero could have counted. Its energy hasn't been tested against measurement."], "values": {"unscreened_plasma_energy_of_free_electrons_eV": 4.91, "least_unscreened_plasma_energy_over_polarisations_eV": 4.16, "polarisation_of_plasmon_and_onset": "across c", "lowest_plasmon_eV": 10.85, "interband_onset_eV": null, "reflectance_percent": {"450 nm": 50, "550 nm": 53, "633 nm": 58, "650 nm": 58}, "permittivity_at_633_nm": {"ε1": -6.2, "ε2": 18}, "interband_ε2": {"0.5 eV": 40, "0.75 eV": 26, "1 eV": 22, "1.25 eV": 21, "1.5 eV": 21, "2 eV": 17, "3 eV": 9.9, "5 eV": 6.3}, "plasmonic_quality_−ε1/ε2_at_633_nm": 0.35, "colour_CIELAB": {"L*": 79, "a*": 3, "b*": 4, "C*": 5}, "sunlight_absorbed_by_an_opaque_piece_percent": 39, "daylight_through_a_10_nm_film_percent": 32, "width_of_hyperbolic_range_eV": 0.0, "absorption_of_a_small_sphere_in_water_um2_per_um3": {"400 to 700 nm": 21, "700 to 1350 nm": 6.6}, "mean_interband_ε2_from_800_to_2500_nm": 25}, "structure": {"cell": {"a": 4.828, "c": 11.271}, "sites": [["Ba", "2g", 0, 0.5, 0.2419], ["Au", "1a", 0, 0, 0], ["Au", "1b", 0.5, 0.5, 0], ["Au", "2g", 0, 0.5, 0.631], ["In", "1c", 0.5, 0.5, 0.5], ["Sn", "1d", 0, 0, 0.5], ["Sn", "2g", 0, 0.5, 0.8753]], "relaxed_in": "r²SCAN", "starting_structure": "a calculated one from the Alexandria database"}, "ground_state": {"method": "r²SCAN", "program": "dft", "energy_above_hull_meV_per_atom": 0, "magnetic_order": "none"}, "notes_on_the_results": {"notes": ["The free electrons' plasma energy is 4.91 eV (5.2 across c and 4.2 along c). The plasmon is given for light polarised across c, where the crystal conducts best. With the transitions between bands, the lowest plasmon lies at 10.85 eV, where that polarisation's ε₁ rises through zero and ε₂, with the free electrons' part, is 1.2.", "For light polarised across c, the ε₂ of the transitions between bands is already over 1 at 0.3 eV, the lowest energy that is looked at, so no onset is given. A clear window, in which it stays under 1 just above the plasmon, is looked for only where the plasmon lies under 5 eV.", "At 633 nm, by axis, ε is −7.8 + 22i across c and −3.0 + 10i along c. Depending on the polarisation, it reflects 63% across c and 50% along c, a contrast of 13 points.", "The absorption of a small sphere of it in water has no strong, clear peak between 0.5 and 5 eV, but rises to 70 μm² per μm³ by 5 eV. The sphere's plasmon needs ε₁ near −3.5 and a small ε₂.", "From 3.49 eV to 4.15 eV, ε₁ is negative for one polarisation and positive for another, and that is the widest of several such stretches. But to count as hyperbolic it has to be larger in size than ε₂ in both, and no such range is 0.05 eV wide. Within that stretch it comes nearest at 4.00 eV, where ε is −2.0 + 5.3i across c and 1.3 + 8.4i along c."]}, "run_times": {"this_property": ["r²SCAN single point with independent-particle optics (10 atoms, 256 k-points, 128-point k-mesh for the optics, 161 bands, k·p interpolation between the k-points): 2.7 min on 4 vCPUs (AMD EPYC)."]}}